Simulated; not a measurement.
{"formula": "K9Fe2S7", "space_group": "P2_13", "property": "surface energy and band edges", "of": {"face": "(1 1 0)", "termination": "half a plane of S, with KFe at 0.46 Å beneath it as cut"}, "method": {"name": "r²SCAN+rVV10 on a slab", "program": "dft"}, "notes": ["The cut leaves half of one plane on each side, and a face that ends in a whole plane can have very different values.", "The cut breaks 15.3 K–S (3.03 to 3.37 Å) and 0.9 Fe–S (2.34 Å) bonds per nm², for the two new faces together.", "The slab is bare and stoichiometric. A learned potential (PET-OMat) chose its cut and starting positions, from which r²SCAN+rVV10 relaxed it, with its middle held.", "The remaining notes are on the crystal's structure and ground state.", "Without a U, the gap in r²SCAN+rVV10 of a compound with moments on an open d shell can be several times too narrow.", "r²SCAN+rVV10 can choose the wrong magnetic order, or give one to a crystal that really has none."], "values": {"surface_energy_J_per_m2": null, "ionisation_energy_eV": null, "electron_affinity_eV": null}, "structure": {"cell": {"a": 12.547}, "sites": [["K", "4a", 0.0099, 0.0099, 0.0099], ["K", "4a", 0.1917, 0.1917, 0.1917], ["K", "4a", 0.8331, 0.8331, 0.8331], ["K", "12b", 0.0437, 0.7925, 0.5724], ["K", "12b", 0.0508, 0.7491, 0.0825], ["Fe", "4a", 0.3502, 0.3502, 0.3502], ["Fe", "4a", 0.6785, 0.6785, 0.6785], ["S", "4a", 0.4581, 0.4581, 0.4581], ["S", "12b", 0.0599, 0.6893, 0.3253], ["S", "12b", 0.0827, 0.819, 0.8366]], "relaxed_in": "r²SCAN+rVV10", "starting_structure": "a calculated one from the Materials Project", "slab": {"atoms": 216, "thickness_A": 26.6, "surface_cell": {"a": 12.55, "b": 17.74, "gamma": 90.0}}}, "ground_state": {"method": "r²SCAN+rVV10", "program": "dft", "energy_above_hull_meV_per_atom": 0, "magnetic_order": "antiferromagnetic"}, "notes_on_the_results": {"notes": ["The slab, or the cell that it's set against, may not have kept the crystal's state of spins and orbitals, since the slab has under a quarter of that cell's gap. More than 3.5 Å below the face, neighbouring atoms move 0.5 Å against each other as the slab relaxes, so it may no longer be a piece of this crystal. So its figures are unreliable, and none is given as a value."], "on_the_method": {"known_error": "None applies, since it gives no value."}}, "run_times": {"this_property": ["The learned potential PET-OMat, first guess at the structure, which DFT may not use (72 atoms): 9 s on 4 vCPUs (AMD EPYC).", "The learned potential PET-OMat, screening and relaxations of candidate slabs, 6 runs: from 8 s (at most 96 atoms) to 10 min (at most 200 atoms, 5 faces) on 16 vCPUs, summing to 20 min.", "r²SCAN+rVV10 relaxation in a fixed cell, 4 runs (spin-polarised, cell with vacuum): from 3.3 min (72 atoms, 4 k-points, 6 steps) to 8.6 min (144 atoms, 2 k-points, 6 steps) on 16 vCPUs, summing to 23 min.", "r²SCAN+rVV10 relaxation in a fixed cell (216 atoms, 4 k-points, spin-polarised, cell with vacuum, 7 steps): 16 min on 32 vCPUs (Intel Xeon).", "r²SCAN+rVV10 single point, 8 runs (spin-polarised): from 41 s (72 atoms, 2×2×2 k-mesh) to 6.3 min (144 atoms, 6 k-points, cell with vacuum) on 16 vCPUs, summing to 23 min.", "r²SCAN+rVV10 single point, 3 runs (216 atoms, spin-polarised, cell with vacuum): from 8.2 min to 29 min (both of those: 4 k-points) on 32 vCPUs, summing to 46 min.", "r²SCAN+rVV10 single point with band energies, 2 runs (4 k-points, spin-polarised): 28 s (72 atoms, bands at 1 k-point) and 15 min (144 atoms, bands at 14 k-points, cell with vacuum) on 16 vCPUs.", "r²SCAN+rVV10 single point with band energies (216 atoms, 6 k-points, bands at 12 k-points, spin-polarised, cell with vacuum): 25 min on 32 vCPUs (Intel Xeon).", "HSE06 single point with band energies (72 atoms, 4 k-points, bands at 1 k-point, spin-polarised): 2.4 min on 32 vCPUs (Intel Xeon).", "HSE06 single point (72 atoms, 1 k-point, spin-polarised, cell with vacuum): 2.9 min on 16 vCPUs (Intel Xeon).", "r²SCAN+rVV10 single point, out of memory, 2 runs (216 atoms, 16 k-points, spin-polarised, cell with vacuum): 19 to 22 s each on 16 vCPUs.", "Together these used 70 vCPU-hours.", "These runs were for 5 cuts of its faces together."]}}